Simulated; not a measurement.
{"formula": "MgPd3Au2", "space_group": "Cmmm", "property": "Mössbauer parameters", "of": {"nucleus": "197Au"}, "method": {"name": "r²SCAN", "program": "dft", "known_error": "Those of linear gold(I) were 11 to 38% too small, and those of square-planar gold(III) up to 1.9 mm/s off, most of all where the measured one is near zero."}, "notes": ["Spin–orbit coupling is left out, which can move the gradients at and beside Au. In our tests it moved some heavy elements' by next to nothing, and Bi's in Bi₂Se₃ by over half."], "values": {"sites": {"Au": {"isomer_shift_mm_per_s": null, "quadrupole_splitting_mm_per_s": -0.72, "Vzz_1e21_V_per_m2": -6.62, "asymmetry": 0.35, "Vzz_axis": "along c"}}}, "structure": {"cell": {"a": 4.074, "b": 12.241, "c": 3.83}, "sites": [["Mg", "2a", 0, 0, 0], ["Pd", "2c", 0.5, 0, 0.5], ["Pd", "4j", 0, 0.166, 0.5], ["Au", "4i", 0, 0.3365, 0]], "relaxed_in": "r²SCAN", "starting_structure": "a guess, made by putting other elements into another crystal's structure, and relaxing or resizing it with learned potentials"}, "ground_state": {"method": "r²SCAN", "program": "dft", "energy_above_hull_meV_per_atom": 0, "magnetic_order": "none"}, "notes_on_the_results": {"notes": ["The parameters are for atoms at rest. Velocities are for the γ ray of 77.3 keV. The splitting has the sign of eQVzz, for the ground level's tabulated quadrupole moment Q of +547 mb (Stone, IAEA, INDC(NDS)-0833, 2021).", "At Au the isomer shift comes out as +1.79 mm/s.", "By Löwdin's projections in the DFT code, Au's d orbitals hold 9.75 electrons, and dxy + dx²−y² − (dxz + dyz)/2 − dz² is +0.01, with z along the axis of Vzz. These counts move charge from anions to cations, so they compare only between sites with like neighbours, and to about 0.03 electron. A positive imbalance makes Vzz more positive, but uneven p orbitals, which aren't counted, often outweigh it.", "The isomer shift is against a source in Pt, from the density at the nucleus by a straight line that is fitted to the measured shifts of 12 sites. It misses those by nearly a fifth of their range, so the shift isn't given as a value."]}, "run_times": {"this_property": ["r²SCAN single point with electric field gradients (6 atoms, 4,200 k-points): 2.3 min on 4 vCPUs (Intel Xeon).", "r²SCAN single point with electric field gradients on a coarser k-mesh as a check (6 atoms, 1,920 k-points): 22 s on 4 vCPUs (Intel Xeon).", "r²SCAN single point (6 atoms, 864 k-points): 29 s on 4 vCPUs (AMD EPYC).", "Together these used 12 vCPU-minutes."]}}